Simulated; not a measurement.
{"formula": "C5H8O3S", "space_group": "P-1", "property": "refractive index and optical absorption", "method": {"name": "r²SCAN+rVV10 by independent particles, moved to HSE06's gap, without excitons, local fields, phonons or spin–orbit coupling", "program": "dft", "known_error": "In our tests on three crystals of molecules or rare-gas atoms the refractive index was 6 to 9% too high, partly because their relaxed cells are denser than the measured ones."}, "notes": ["Local fields, which are strong in a molecule or a molecular ion, would lower the index most along its bonds, and can halve the birefringence, though they hardly changed a carbonate's.", "The onsets rest on HSE06's gap, which is too narrow in such crystals, and leave out excitons, which lower a real edge and so take back much of that error, or reverse it. In our two tests, that gap lay 0.3 and 0.4 eV above the measured edge of absorption.", "Coordinates of k are in the reciprocal axes of the conventional cell.", "The remaining notes are on the crystal's structure and ground state.", "In a crystal of molecules, the gap in r²SCAN+rVV10 was typically 35 to 45% narrower than by G₀W₀ in our tests."], "caution": "Some of these results are doubtful; see the notes after them.", "structure": {"cell": {"a": 5.592, "b": 5.684, "c": 10.498, "alpha": 104.92, "beta": 91.83, "gamma": 107.51}, "sites": [["C", "2i", 0.081, 0.407, 0.1501], ["C", "2i", 0.1698, 0.9043, 0.6653], ["C", "2i", 0.2004, 0.756, 0.8725], ["C", "2i", 0.1948, 0.5093, 0.2953], ["C", "2i", 0.2514, 0.9776, 0.8131], ["H", "2i", 0.1018, 0.6348, 0.3555], ["H", "2i", 0.1002, 0.5746, 0.114], ["H", "2i", 0.1924, 0.2994, 0.0923], ["H", "2i", 0.2076, 0.0718, 0.6273], ["H", "2i", 0.268, 0.8291, 0.9782], ["H", "2i", 0.2575, 0.7671, 0.611], ["H", "2i", 0.3105, 0.6337, 0.826], ["H", "2i", 0.3971, 0.6103, 0.3058], ["O", "2i", 0.2292, 0.3506, 0.5104], ["O", "2i", 0.2851, 0.0801, 0.2935], ["O", "2i", 0.3462, 0.2014, 0.8756], ["S", "2i", 0.1617, 0.2537, 0.3674]], "relaxed_in": "r²SCAN+rVV10", "starting_structure": "a measured one from the Crystallography Open Database"}, "values": {"refractive_index_at_long_wavelengths": 1.63, "electronic_permittivity": 2.65, "refractive_index_at_589_nm": 1.64, "refractive_index_at_589_nm_by_polarisation": {"at 18° from a": 1.59, "at 38° from b": 1.63, "at 55° from b": 1.7}, "birefringence_at_long_wavelengths": 0.104, "birefringence_at_589_nm": 0.111, "abbe_number": 60, "onset_of_direct_absorption_at_1_per_μm_eV": 5.58, "onset_above_band_gap_eV": 0.1, "onset_of_direct_absorption_at_10_per_μm_eV": 6.67, "direct_absorption_at_589_nm_per_μm": 0, "efficiency_of_an_ideal_solar_cell_0.5_μm_thick_by_direct_absorption_percent": 0.0}, "ground_state": {"method": "r²SCAN+rVV10", "program": "dft", "energy_above_hull_meV_per_atom": 195, "magnetic_order": "none"}, "notes_on_the_results": {"notes": ["Every transition is moved up by 1.38 eV, which makes the least direct gap 5.55 eV, as in HSE06. The band gap in HSE06 is 5.48 eV, and without phonons nothing is absorbed between the two.", "The transition across r²SCAN+rVV10's least direct gap, at a point near k = (0.02, −0.1, 0.24), is weak: its Kane energy 2|p|²/m is 0.04 eV, as a mean over polarisations. The first transition at that point whose mean Kane energy is 1 eV or more lies 2.83 eV higher.", "Some polarisation reaches 1 per μm at 5.55 eV, but from 5.99 to 6.56 eV none does, and only at 7.35 eV do they all. The first polarisation lies at 16° from b and the last at 23° from c, 41° apart. In between, the strongest absorption falls back to 0.00 per μm, at 6.14 eV.", "Up to 13 eV, the mean ε₂, smoothed by 0.1 eV, has 5 peaks, of which the lowest in energy and the most prominent are 0.22 at 5.8 eV, 0.95 at 6.8 eV, 1.3 at 8.4 eV and 3.4 at 12.4 eV.", "A weaker band lies below the main absorption, and the onset at 1 per μm may be either's.", "The remaining notes are on the crystal's structure and ground state.", "Its volume ends 6% smaller than in the measured structure from which it began. The calculation leaves out thermal and zero-point expansion."]}, "run_times": {"this_property": ["HSE06 single point with band energies (34 atoms, 24 k-points, bands at 7 k-points): 21 s on 16 vCPUs (AMD EPYC).", "r²SCAN+rVV10 single point with independent-particle optics (34 atoms, 75 k-points, 130 bands, k·p interpolation between the k-points): 32 s on 16 vCPUs (AMD EPYC).", "r²SCAN+rVV10 single point with independent-particle optics (34 atoms, 75 k-points, 1 k-point for the optics, 50 empty bands): 18 s on 16 vCPUs (AMD EPYC).", "Together these used 19 vCPU-minutes."]}}